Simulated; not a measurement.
{"formula": "YbAuIn", "space_group": "P-62m", "property": "surface energy and work function", "of": {"face": "(1 1 -2 1)", "terminations": ["2 Au, with 2 Yb at 0.26 Å beneath it as cut", "AuIn, with Yb at 0.49 Å beneath it as cut"]}, "method": {"name": "r²SCAN on a slab", "program": "dft", "known_error": "In our r²SCAN tests, work functions were 0.2 eV too low on average and up to 0.7 (37 faces of 16 crystals), and five elements' mean surface energies within 21% of measurement; compounds' are untested."}, "notes": ["The surface stress is rough: in our test on one face of a metal, it went from 0.8 to 1.9 N/m with the mesh and the thickness.", "The cut breaks 12.1 Yb–In (3.26 to 3.40 Å), 9.4 Yb–Au (3.08 to 3.14 Å), 6.7 Au–In (2.84 to 2.90 Å) and 2.7 In–In (3.49 Å) bonds per nm², for the two new faces together.", "The slab's two sides differ, so its energy and stress are their means, and any pair of numbers is in the order of the terminations.", "The slab is bare and stoichiometric. A learned potential (PET-OMat) chose its cut and starting positions, from which r²SCAN relaxed it, with its middle held. A reconstruction may have been missed, and no other thickness was tried.", "The values leave out spin–orbit coupling.", "The remaining notes are on the crystal's structure and ground state.", "r²SCAN binds trivalent Yb too weakly, by about 0.6 eV for each Yb atom beyond its usual error, and divalent YbCl₂ by 0.4, in our tests against measurement. It also puts Yb's filled 4f levels too high, which narrows the gap of a compound of divalent Yb or closes it."], "caution": "The crystal's structure or ground state is in some doubt; see the notes after the results.", "structure": {"cell": {"a": 7.733, "c": 3.998}, "sites": [["Yb", "3f", 0.4061, 0, 0], ["Au", "1a", 0, 0, 0], ["Au", "2d", "1/3", "2/3", 0.5], ["In", "3g", 0.7397, 0, 0.5]], "relaxed_in": "r²SCAN", "starting_structure": "a measured one from the Crystallography Open Database", "slab": {"atoms": 36, "thickness_A": 11.1, "surface_cell": {"a": 8.71, "b": 8.71, "gamma": 100.6}}}, "values": {"mean_surface_energy_J_per_m2": 0.87, "work_function_eV": [3.45, 3.95], "mean_tensile_surface_stress_averaged_over_directions_N_per_m": 0.8, "outer_atoms_move_out_from_slab_middle_A": [{"Au": -0.23}, {"In": 0.02, "Au": -0.07}]}, "ground_state": {"method": "r²SCAN", "program": "dft", "energy_above_hull_meV_per_atom": 0, "magnetic_order": "none"}, "notes_on_the_results": {"notes": ["The remaining notes are on the crystal's structure and ground state.", "Learned potentials relaxed some other structures of this formula and put them higher, and DFT didn't calculate them, so one may still be lower.", "Spin–orbit coupling takes the ground state's density of states at the Fermi level from 0.95 to 1.69 per eV per atom. So large a change may come from a sharp peak, and is then unreliable."]}, "run_times": {"this_property": ["The learned potential PET-OMat, first guess at the structure, which DFT may not use (9 atoms): 6 s on 4 vCPUs (Intel Xeon).", "The learned potential PET-OMat, screening and relaxations of candidate slabs, 3 runs (at most 112 atoms): from 31 s (1 face) to 3.2 min (11 faces) on 16 vCPUs (Intel Xeon), summing to 4.5 min.", "r²SCAN relaxation in a fixed cell, 4 runs (cell with vacuum, 5 steps): from 42 s (27 atoms, 25 k-points) to 2.5 min (36 atoms, 30 k-points) on 16 vCPUs, summing to 5.8 min.", "r²SCAN single point, 5 runs: from 16 s (27 atoms, 49 k-points, cell with vacuum) to 3.2 min (36 atoms, 56 k-points, cell with vacuum) on 16 vCPUs, summing to 8.8 min.", "r²SCAN single point, 3 runs (9 atoms): from 56 s (833 k-points) to 4.2 min (1,176 k-points) on 4 vCPUs (Intel Xeon), summing to 8.7 min.", "Together these used 5.7 vCPU-hours.", "These runs were for 4 cuts of its faces together."]}}